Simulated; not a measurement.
{"formula": "Ta2PtSe4S2", "space_group": "C2/m", "property": "Bader charges", "method": {"name": "r²SCAN+rVV10, with Bader's analysis of the density", "program": "our DFT code", "known_error": "In our tests on over 100 crystals, our DFT code's and VASP's mean charges of an element differed by 0.01 e in the median, and by about 0.3 e at most, in perchlorates, where our DFT code's match a calculation with all the electrons."}, "notes": ["Sites are numbered by element in the order of the structure's list, and are given only where an element's atoms differ by 0.05 e or more.", "A Bader charge is not an oxidation state: in a salt it's usually smaller, and in an alloy it also counts how the atoms share the space.", "Our own script averages the atoms' charges, and gives any maximum of the density on a bond between two like atoms of a non-metal or metalloid to those atoms.", "Electrons between the atoms, as in an electride, count as an atom's unless the density has a maximum there.", "The values leave out spin–orbit coupling."], "structure": {"cell": {"a": 12.453, "b": 3.349, "c": 10.565, "beta": 118.53}, "sites": [["Pt", "2a", 0, 0, 0], ["Ta", "4i", 0.3193, 0, 0.7112], ["Se", "4i", 0.2247, 0, 0.1302], ["Se", "4i", 0.3452, 0, 0.4672], ["S", "4i", 0.0158, 0, 0.2296]], "relaxed_in": "r²SCAN+rVV10", "starting_structure": "a calculated one from the Open Quantum Materials Database"}, "values": {"mean_charges_e": {"Pt": 0.06, "Ta": 1.91, "Se": -0.61, "S": -0.72}, "charges_of_unlike_sites_e": {"Se1": -0.52, "Se2": -0.7}, "mean_basin_volumes_Å3": {"Pt": 19.8, "Ta": 12.6, "Se": 25.7, "S": 22.9}}, "ground_state": {"method": "r²SCAN+rVV10", "program": "our DFT code", "energy_above_hull_meV_per_atom": 26, "magnetic_order": "none"}, "run_times": {"this_property": ["Our DFT code, r²SCAN+rVV10 single point with Bader charges (9 atoms, 480 k-points): 15 s on 16 vCPUs (Intel Xeon)."]}}